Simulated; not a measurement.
{"formula": "Sr2Co4GaSi3", "space_group": "P4mm", "property": "relaxed structure and formation energy", "method": {"name": "r²SCAN", "program": "dft", "known_error": "On alloys and other crystals with few anions or none in our tests, it missed measured formation enthalpies by 0.05 eV per atom and volumes by 1.5% on average. Its competing phases and elements may have used any of our builds. Put on one zero, their energies agreed within 0.13 meV per atom in nine of ten, but about one magnetic run in fifty ended in another state."}, "notes": ["A learned potential took the relaxation's first steps, and DFT finished it. No distortion of lower symmetry was looked for, except any that an order of spins or orbitals brings, so the crystal may be unstable against one.", "The hull is built from a list of measured and predicted phases of these elements, in the same method. Most of those were relaxed by a learned potential and then loosely by DFT, which in a few left the potential's cell as it was.", "In our tests the cohesive energies of 22 transition metals missed by 0.4 eV per atom on average, and a compound carries its elements' errors in proportion.", "The states at the Fermi level are averaged over about 0.1 eV.", "A label such as Sr1 counts that element's sites, in the structure's order.", "Our list of phases has no other structure of this formula, so none was compared.", "r²SCAN puts the magnetic metals Cr, Fe and Co too low in energy beside many of their compounds, so one that has been made can seem unstable, most of all where that element is among its competing phases. In our tests, the formation energies of CoSb, Co₂P, Zr₂Co, HfCo₂, FeGe, FeSi and Cr₃Si lay about 0.1 to 0.2 eV per atom above measured ones, but those of Pt's alloys with Cr or Fe (CrPt₃, FePt, FePt₃ and Fe₃Pt) lay about as far below."], "structure": {"cell": {"a": 3.949, "c": 10.806}, "sites": [["Sr", "1a", 0, 0, 0], ["Sr", "1b", 0.5, 0.5, 0.501], ["Co", "2c", 0.5, 0, 0.2433], ["Co", "2c", 0.5, 0, 0.7493], ["Ga", "1a", 0, 0, 0.3583], ["Si", "1a", 0, 0, 0.648], ["Si", "1b", 0.5, 0.5, 0.1515], ["Si", "1b", 0.5, 0.5, 0.8492]], "relaxed_in": "r²SCAN", "before_relaxation": {"source": "a calculated one, made by putting other elements into a structure from the Materials Project or the Crystallography Open Database and relaxing it with the learned potential PET-OMat", "space_group": "P4mm", "cell": {"a": 3.997, "c": 10.673}, "sites": [["Sr", "1a", 0, 0, 0], ["Sr", "1b", 0.5, 0.5, 0.5001], ["Co", "2c", 0.5, 0, 0.2416], ["Co", "2c", 0.5, 0, 0.7497], ["Ga", "1a", 0, 0, 0.3599], ["Si", "1a", 0, 0, 0.6464], ["Si", "1b", 0.5, 0.5, 0.1472], ["Si", "1b", 0.5, 0.5, 0.8524]]}}, "values": {"formation_energy_eV_per_atom": -0.381, "energy_above_hull_meV_per_atom": 50, "cohesive_energy_eV_per_atom": 4.32, "band_gap_eV": 0.0, "states_at_fermi_level_per_eV_per_atom": 0.37, "unenhanced_sommerfeld_coefficient_mJ_per_K2_per_mol_of_atoms": 0.87, "density_g_per_cm3": 5.57, "volume_Å3_per_atom": 16.86, "magnetic_order": "none", "dimensions_of_bonding": 3, "is_polar": true, "nearest_neighbours_Å": {"Co–Si": 2.21, "Co–Ga": 2.33, "Sr–Ga": 3.19, "Sr–Si": 3.21}, "neighbours": {"Sr1": "8 Si (4 at 3.23 and 4 at 3.24 Å) and 8 Co (4 at 3.29 and 4 at 3.35 Å) [1 more Si at 3.80 Å]", "Sr2": "4 Ga at 3.19 Å, 4 Si at 3.21 Å and 8 Co (4 at 3.33 and 4 at 3.41 Å) [2 more Si at 3.76 to 3.78 Å]", "Co1": "2 Si at 2.21 Å, 2 Ga at 2.33 Å, 4 Co at 2.79 Å and 4 Sr (2 at 3.29 and 2 at 3.41 Å)", "Co2": "4 Si (2 at 2.25 and 2 at 2.26 Å), 4 Co at 2.79 Å and 4 Sr (2 at 3.33 and 2 at 3.35 Å)", "Ga": "4 Co at 2.33 Å, 1 Si at 3.13 Å and 4 Sr at 3.19 Å", "Si1": "4 Co at 2.26 Å, 1 Ga at 3.13 Å and 4 Sr at 3.21 Å [1 more Sr at 3.80 Å]", "Si2": "4 Co at 2.21 Å and 4 Sr at 3.24 Å [1 more Sr at 3.78 Å]", "Si3": "4 Co at 2.25 Å and 4 Sr at 3.23 Å [1 more Sr at 3.76 Å]"}, "shortest_distances_of_other_pairs_Å": {"Si–Si": 3.27, "Sr–Sr": 3.95, "Ga–Ga": 3.95}, "lowest_mixture_of_other_formulas": [{"formula": "SrCo2Si2", "space_group": "I4/mmm", "share_of_atoms": 0.75, "formation_energy_eV_per_atom": -0.455, "structure_is_from": "the Materials Project"}, {"formula": "SrGa2", "space_group": "P6/mmm", "share_of_atoms": 0.15, "formation_energy_eV_per_atom": -0.602, "structure_is_from": "the Materials Project"}, {"formula": "Co", "share_of_atoms": 0.1}], "energy_above_that_mixture_meV_per_atom": 50}, "notes_on_the_results": {"notes": ["The formation energy is relative to fcc Sr (ferromagnetic in r²SCAN, unlike the real metal; the moments lower that metal by about 8 meV per Sr atom), ferromagnetic fcc Co (lower in r²SCAN than its usual form), α-Ga and diamond Si.", "No lower state came from starting with parallel or opposed spins."]}, "run_times": {"relaxation_and_ground_state": ["The learned potential PET-OMat, first guess at the structure, which DFT may not use (10 atoms): 7 s on 4 vCPUs (Intel Xeon).", "r²SCAN single point, 3 runs (10 atoms): from 17 s (64 k-points, spin-polarised) to 35 s (486 k-points) on 4 vCPUs (Intel Xeon), summing to 71 s.", "r²SCAN relaxation (10 atoms, 256 k-points, 6 steps): 10 s on 16 vCPUs (AMD EPYC).", "r²SCAN single point, 8 runs (10 atoms, 256 k-points, spin-polarised, light settings): 16 to 47 s each on 4 vCPUs (AMD EPYC), summing to 3.6 min.", "r²SCAN single point with band energies (10 atoms, 256 k-points, bands at 126 k-points): 31 s on 4 vCPUs (AMD EPYC 9R45).", "Together these used 24 vCPU-minutes."]}}